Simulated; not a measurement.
{"what": "the Hf 4f and O 1s XPS lines at a defect", "defect": "a vacancy of O", "place": "4.5 Å into the amorphous HfO₂ from interface 2, the first interface of SiO₂ with HfO₂", "stack": "HfO₂/SiO₂ on Si(001)", "series": ["XPS lines: the O vacancy in a stack of HfO₂/SiO₂ on Si(001), by its depth at interface 2, the first interface of SiO₂ with HfO₂"], "model": "The clean cell has 289 atoms and is 10.9 × 10.9 Å in the plane. It repeats 16 Å of Si, 6 Å of amorphous SiO₂, 10 Å of amorphous HfO₂ and 6 Å of amorphous SiO₂, with no vacuum. The cell is a periodic stack of 16 Å of Si(001), at its own r²SCAN lattice in the plane, and 10 Å of amorphous HfO₂, of about 9.5 g/cm³, with 6 Å of amorphous SiO₂ between them on each side. The channel's two faces have 24 Si–O and 4 Si–H bonds, and 2 Si–Si between their own atoms. The film has just enough oxygen to close every shell. The learned potentials NEP89 and PET-MAD melted the film and cooled it over about 160 ps, with restraints that kept the faces' chosen bonds, the layers and a small dipole, and kept it from crystallising. It was chosen from several such quenches for a clean gap and a weak field in the channel, in r²SCAN. r²SCAN made and undid 24 defects in it, to let it settle, and relaxed its atoms and its period. A real interface has many local structures, and this is only one model.", "method": "XPS binding energies by ΔSCF in VASP 6.6.1, with plane waves to 420 eV and PAW potentials, in the screened hybrid HSE06, the meta-GGA r²SCAN and the GGA PBEsol, each self-consistent. A binding energy is the total energy with one core electron taken from one atom, less the ground state's, with the atoms held. The valence electrons relax about the hole. The hole is spherical and has no spin, and the other core electrons are frozen, so there are no multiplets, spin–orbit splittings, satellites or widths. The structures were relaxed beforehand in our DFT code's HSE06. The runs have the one k-point (¼, ¼, ¼). The electron leaves the cell, and the hole's periodic images are removed by this study's own solution of Komsa and Pasquarello's model, with the layers' calculated optical permittivities. That leaves a lone hole at its nearest interface, with the thick layer on each side going on for ever, and with any layer of under 8.5 Å between them as it is. No layer has free carriers. The defect has the lowest form that a search found near its site, from starts that were built by rule or proposed by learned potentials. It's named as it was built, and its bonds show what it became. Only a few of the added and near atoms have a hole. Most near ones were picked for a bond to an added atom or for the largest change of their potential in our DFT code, so they aren't typical. Each charge has the spin that a search for lower electronic states found in our DFT code, and keeps it with the hole. Of the charges that stayed at the defect, those given are up to three that HSE06 has lowest as the Fermi level crosses the gap of Si, with the one at its top, and the neutral one of a bare O vacancy. None under −4 was tried, and those over +4 only for some impurities and added protons. The defect's own images are removed by that model too, with static permittivities, and its cell is lined up with the clean stack at the far atoms. The PAW files are H, Hf_sv_GW, O and Si_GW. VASP's warning from BRMIX comes once, as a charged cell's run starts from neutral atoms' densities, and is harmless there. Where mixing didn't settle, a run went on by direct minimisation, and any error from FEXCP is that first try's.", "known_errors": "Against measurements, this study's HSE06 values (r²SCAN's at metals) were off on average by 0.32 eV (28.4%) in 55 shifts of atoms at interfaces or defects (with the right sign in 50 of the 51 of 0.3 eV or more), 0.33 eV (12.1%) in 16 shifts between layers (with the right sign in 16 of the 16 of 0.3 eV or more) and 0.42 eV (42% of a typical shift of 1 eV) in 38 lines counted from another element's or from a metal's Fermi level. Our marks are 25% with nine right signs in ten for each of the first two groups, and 0.5 eV for the third. By those, the first misses. Without GeO₂'s values, whose miss led us to change Ge's PAW file, the first group was 0.29 eV (26.6%) off, and the first misses. 49 more measured values have no calculated one. A measured peak's assignment to a bonding is itself often inferred, and some were measured on another shell, as Ga's and Ge's 3d. Of the shifts in the first two groups, O's 12 were 0.50 eV (32.1%) off. As a test of the frozen core, HSE06's shifts between gas molecules were set against all-electron ΔSCF in PySCF: Hf 4f was, on average over 3 shifts, 0.29 eV (21%) too large; O 1s was, on average over 15 shifts, 0.02 eV (1%) off. In r²SCAN, a cell of twice the area moved six shifts in three clean stacks by up to 0.04 eV (4% of a shift of 1 eV), and a 4 × 4 mesh of k-points by up to 0.01. A shift between two layers includes this model's interface dipole. Its error can only be judged from the band offsets, which have the functional's own error too. In our DFT code's HSE06 its barrier for holes from Si into amorphous SiO₂, as a mean over its interfaces, is 0.61 eV (14%) under the median of 4 laboratories' measurements. In our DFT code's HSE06 its barrier for holes from amorphous HfO₂ into amorphous SiO₂, as a mean over its interfaces, is 0.54 eV (53%) under the median of 2 laboratories' measurements. Over this study's defects the size checks average 0.02, 0.03 and 0.07 eV at charges 0, ±1 and ±2 (about 9, 3 and 6% of the initial-state changes), though far-reaching forms have none. At ±3 and ±4, where few have one, the correction for the defect's images averages 0.4 eV (25%). No higher charge has one, so those are the least sure. ", "notes": ["With the defect in charge +2, 6 bonds beyond the defect's own atoms have formed or broken, so the changes include a rearrangement of the stack.", "A hole and its periodic images can pull an empty level under the filled ones, and the lowest state then has electrons in that level, which sudden photoemission need not put there. Where that happened or was likely, or the run didn't settle, the value is instead that of the state which direct minimisation reaches from the ground state's orbitals, with no empty bands, of which VASP warns. That is so in HSE06, r²SCAN and PBEsol for Hf283 in the clean stack, Hf176 in the clean stack, Hf136 in the clean stack, Hf174 in the clean stack, Hf174 in charge +2, O273 in charge +2, O125 in charge +2, O261 in charge +2 and Hf174 in charge 0, and in PBEsol for O212 in the clean stack and O142 in the clean stack, and in r²SCAN and PBEsol for O247 in the clean stack, O273 in the clean stack, O125 in the clean stack, O261 in the clean stack, O273 in charge 0, O125 in charge 0 and O261 in charge 0."], "conventions": "A shift is positive where the binding energy is higher, and counts from a layer's mean line in the clean stack: Hf 4f from that of the amorphous HfO₂ and O 1s from that of the amorphous SiO₂ between interfaces 1 and 2. A mean line is that of the layer's regular inner atoms, with their mean initial state and the mean screening of up to three of them. A shift's initial-state part is that of the core's Kohn–Sham level in the ground state, and its final-state part is the rest, which comes from how the hole is screened. Each binding energy is calculated as a difference from the same line in a gas, and put on an absolute scale by the measured O 1s at 539.9 eV in H₂O (as given in Huang, J. Chem. Theory Comput., 20, 7990, 2024). A shift uses no measured value. The valence edge of Si is its bulk's, at the layer's middle in the clean stack, in each functional's own bands, and a crystal's includes spin–orbit coupling. Its distance from this cell's last filled level is our DFT code's, with r²SCAN's for PBEsol. A measurement from the Fermi level is higher by that level's height over the edge. An IAO charge is an atom's charge in our DFT code's intrinsic atomic orbitals, in HSE06, without the hole. Atoms keep their numbers in the clean stack. A depth counts from the plane that divides two layers, which an interface's own atoms can lie on either side of. Interface 1 is the upper (001) face of Si under SiO₂. Interface 2 is the first interface of SiO₂ with HfO₂. Interface 3 is the second interface of SiO₂ with HfO₂. Interface 4 is the lower (001) face of Si under SiO₂. Added atoms follow the last. A change is an atom's binding energy with the defect, less its own in the clean stack. Places in Å count from the defect's centre, with z across the layers. In the model of the images the defect is three Gaussian charges of either sign, at that centre and 4 Å above and below it, which add up to its own and are fitted to the far atoms' levels. A size check is what a cell of twice the area, relaxed again, would add to a line's initial-state part, going by the potential at that atom in our DFT code's HSE06. The values don't include it.", "mean_lines_of_the_clean_stack": [{"line": "O 1s", "layer": "amorphous SiO₂ between interfaces 1 and 2", "inner_atoms": 14, "of_which_a_hole_counts_in_the_mean": 3, "shift_eV": "the zero", "O 1s binding energy from the valence edge of Si, eV": {"HSE06": 531.96, "r²SCAN": 532.28, "PBEsol": 532.44}, "standard_deviation_of_their_initial_state_shifts_in_PBEsol_eV": 0.16, "slope_of_the_layer's_initial_state_shifts_along_z_in_PBEsol_eV_per_nm": -0.34, "part of the line that is screening by the other layers, in the continuum model, eV": -0.54}, {"line": "Hf 4f", "layer": "amorphous HfO₂", "inner_atoms": 13, "of_which_a_hole_counts_in_the_mean": 3, "shift_eV": "the zero", "Hf 4f binding energy from the valence edge of Si, less that of gaseous HfF₄ from the vacuum, eV": {"HSE06": -8.32, "r²SCAN": -8.02, "PBEsol": -7.92}, "standard_deviation_of_their_initial_state_shifts_in_PBEsol_eV": 0.19, "slope_of_the_layer's_initial_state_shifts_along_z_in_PBEsol_eV_per_nm": 0.02, "part of the line that is screening by the other layers, in the continuum model, eV": 0.01}, {"line": "O 1s", "layer": "amorphous HfO₂", "inner_atoms": 27, "of_which_a_hole_counts_in_the_mean": 3, "shift_eV": {"HSE06": -1.33, "r²SCAN": -1.4, "PBEsol": -1.32}, "O 1s binding energy from the valence edge of Si, eV": {"HSE06": 530.63, "r²SCAN": 530.88, "PBEsol": 531.12}, "standard_deviation_of_their_initial_state_shifts_in_PBEsol_eV": 0.23, "slope_of_the_layer's_initial_state_shifts_along_z_in_PBEsol_eV_per_nm": 0.02, "part of the line that is screening by the other layers, in the continuum model, eV": 0.01}, {"line": "O 1s", "layer": "amorphous SiO₂ between interfaces 3 and 4", "inner_atoms": 16, "of_which_a_hole_counts_in_the_mean": 3, "shift_eV": {"HSE06": 0.06, "r²SCAN": 0.05, "PBEsol": 0.03}, "O 1s binding energy from the valence edge of Si, eV": {"HSE06": 532.02, "r²SCAN": 532.33, "PBEsol": 532.47}, "standard_deviation_of_their_initial_state_shifts_in_PBEsol_eV": 0.33, "slope_of_the_layer's_initial_state_shifts_along_z_in_PBEsol_eV_per_nm": -0.11, "part of the line that is screening by the other layers, in the continuum model, eV": -0.53}], "the_same_atoms_in_the_clean_stack": [{"atom": "Hf174", "place": "4.8 Å into the amorphous HfO₂ from interface 2", "bonds_angstrom": {"O270": 2.0, "O193": 2.017, "O125": 2.017, "O172": 2.035, "O263": 2.297, "O279": 2.496}, "iao_charge": 1.59, "Hf 4f shift, eV": {"HSE06": 0.26, "r²SCAN": 0.23, "PBEsol": 0.22}, "parts_of_PBEsol's_shift_eV": {"initial_state": 0.19, "final_state": 0.03}}, {"atom": "O273", "place": "3.1 Å into the amorphous HfO₂ from interface 2", "bonds_angstrom": {"Hf283": 2.106, "Hf274": 2.129, "Hf208": 2.348, "Hf239": 2.477}, "iao_charge": -0.81, "O 1s shift, eV": {"HSE06": -1.72, "r²SCAN": -1.77, "PBEsol": -1.66}, "parts_of_PBEsol's_shift_eV": {"initial_state": -0.25, "final_state": -1.41}}, {"atom": "O125", "place": "2.9 Å into the amorphous HfO₂ from interface 2", "bonds_angstrom": {"Hf174": 2.017, "Hf182": 2.123, "Hf208": 2.159}, "bond_angles_degrees": [104, 111, 133], "iao_charge": -0.78, "O 1s shift, eV": {"HSE06": -1.41, "r²SCAN": -1.48, "PBEsol": -1.4}, "parts_of_PBEsol's_shift_eV": {"initial_state": -0.15, "final_state": -1.25}}, {"atom": "O261", "place": "4.2 Å into the amorphous HfO₂ from interface 3", "bonds_angstrom": {"Hf287": 2.073, "Hf123": 2.112, "Hf150": 2.197}, "bond_angles_degrees": [92, 97, 170], "iao_charge": -0.78, "O 1s shift, eV": {"HSE06": -1.82, "r²SCAN": -1.85, "PBEsol": -1.72}, "parts_of_PBEsol's_shift_eV": {"initial_state": -0.31, "final_state": -1.41}}], "with_the_defect": [{"charge": "+2", "net_spin_moment_mu_B": 0, "Fermi levels at which our DFT code's HSE06 has it lowest of the charges that stayed at the defect, in eV over the valence edge of Si where that layer comes nearest, in a gap of 1.13 eV": [0.0, 1.13], "place": "4.5 Å into the amorphous HfO₂ from interface 2", "new_bonds_angstrom": {"O121–Hf239": 2.54, "O137–Hf174": 2.48, "O137–Hf283": 2.15, "Hf174–O273": 2.09, "O261–Hf268": 2.03}, "broken_bonds_angstrom": {"O125–Hf208": 3.38, "O137–Hf148": 3.14, "Hf150–O261": 3.48, "Hf239–O273": 3.68}, "atoms_with_a_hole": [{"atom": "Hf174", "which": "2.5 Å from the defect's centre", "place": "4.7 Å into the amorphous HfO₂ from interface 2", "bonds_angstrom": {"O125": 1.954, "O172": 2.054, "O193": 2.08, "O273": 2.088, "O263": 2.333, "O279": 2.393, "O137": 2.483}, "iao_charge": 1.51, "Hf 4f shift, eV": {"HSE06": 0.07, "r²SCAN": 0.03, "PBEsol": 0.01}, "parts_of_PBEsol's_shift_eV": {"initial_state": 0.06, "final_state": -0.05}, "change_eV": {"HSE06": -0.19, "r²SCAN": -0.2, "PBEsol": -0.21}, "parts_of_PBEsol's_change_eV": {"initial_state": -0.13, "final_state": -0.08}}, {"atom": "O273", "which": "4.2 Å from the defect's centre", "place": "3.6 Å into the amorphous HfO₂ from interface 2", "bonds_angstrom": {"Hf174": 2.088, "Hf208": 2.174, "Hf283": 2.202, "Hf274": 2.509}, "iao_charge": -0.79, "O 1s shift, eV": {"HSE06": -0.85, "r²SCAN": -0.98, "PBEsol": -0.91}, "parts_of_PBEsol's_shift_eV": {"initial_state": 0.49, "final_state": -1.4}, "change_eV": {"HSE06": 0.87, "r²SCAN": 0.79, "PBEsol": 0.75}, "parts_of_PBEsol's_change_eV": {"initial_state": 0.74, "final_state": 0.01}}, {"atom": "O125", "which": "2.0 Å from the defect's centre", "place": "3.1 Å into the amorphous HfO₂ from interface 2", "bonds_angstrom": {"Hf174": 1.954, "Hf182": 2.055}, "bond_angles_degrees": [107], "iao_charge": -0.78, "O 1s shift, eV": {"HSE06": -2.01, "r²SCAN": -2.08, "PBEsol": -2.0}, "parts_of_PBEsol's_shift_eV": {"initial_state": -0.55, "final_state": -1.45}, "change_eV": {"HSE06": -0.6, "r²SCAN": -0.61, "PBEsol": -0.61}, "parts_of_PBEsol's_change_eV": {"initial_state": -0.41, "final_state": -0.2}}, {"atom": "O261", "which": "1.8 Å from the defect's centre", "place": "4.9 Å into the amorphous HfO₂ from interface 3", "bonds_angstrom": {"Hf123": 2.018, "Hf268": 2.029, "Hf287": 2.345}, "bond_angles_degrees": [86, 136, 137], "iao_charge": -0.78, "O 1s shift, eV": {"HSE06": -1.51, "r²SCAN": -1.59, "PBEsol": -1.52}, "parts_of_PBEsol's_shift_eV": {"initial_state": -0.17, "final_state": -1.35}, "change_eV": {"HSE06": 0.31, "r²SCAN": 0.26, "PBEsol": 0.2}, "parts_of_PBEsol's_change_eV": {"initial_state": 0.14, "final_state": 0.06}}], "near_atoms_angstrom": {"O261": [1.18, -1.05, 0.81], "O125": [-1.26, 0.64, -1.42], "O193": [-1.74, -0.84, 0.93], "Hf268": [2.09, 0.66, 0.2], "Hf123": [-0.35, -2.22, 0.2], "Hf174": [-2.26, 1.04, 0.21], "O197": [1.97, 0.84, -1.83], "O244": [1.32, 2.49, 0.46], "O265": [0.09, -2.36, -1.75], "O281": [1.98, 0.65, 2.34], "O172": [-1.49, 2.25, 1.69], "O212": [3.68, -0.65, 0.39], "O263": [-2.16, 2.98, -1.08], "O218": [1.26, -3.64, 0.25], "O284": [2.85, -1.93, -1.84], "Hf122": [0.2, 3.47, 1.81], "Hf287": [2.9, -1.2, 2.4], "O273": [-3.99, 0.96, -0.95]}, "PBEsol's initial-state changes of the near atoms' lines, with no hole, eV": {"O261 1s": 0.14, "O125 1s": -0.41, "O193 1s": 0.03, "Hf268 4f": -0.02, "Hf123 4f": -0.29, "Hf174 4f": -0.13, "O197 1s": 0.45, "O244 1s": 0.16, "O265 1s": 0.22, "O281 1s": -0.13, "O172 1s": 0.46, "O212 1s": 0.14, "O263 1s": 0.17, "O218 1s": 0.47, "O284 1s": 0.24, "Hf122 4f": 0.24, "Hf287 4f": 0.3}}, {"charge": "0", "net_spin_moment_mu_B": 0, "Fermi levels at which our DFT code's HSE06 has it lowest of the charges that stayed at the defect, in eV over the valence edge of Si where that layer comes nearest, in a gap of 1.13 eV": "none", "place": "4.5 Å into the amorphous HfO₂ from interface 2", "new_bonds_angstrom": {"O261–Hf268": 2.16}, "broken_bonds_angstrom": {"Hf150–O261": 2.95, "Hf174–O279": 3.07}, "atoms_with_a_hole": [{"atom": "Hf174", "which": "1.8 Å from the defect's centre", "place": "4.6 Å into the amorphous HfO₂ from interface 2", "bonds_angstrom": {"O193": 1.985, "O125": 1.99, "O172": 2.041, "O263": 2.298, "Hf268": 3.374}, "iao_charge": 1.12, "Hf 4f shift, eV": {"HSE06": -0.83, "r²SCAN": -0.77, "PBEsol": -0.55}, "parts_of_PBEsol's_shift_eV": {"initial_state": -0.24, "final_state": -0.31}, "change_eV": {"HSE06": -1.08, "r²SCAN": -1.0, "PBEsol": -0.78}, "parts_of_PBEsol's_change_eV": {"initial_state": -0.43, "final_state": -0.35}, "size_check_eV": 0.0}, {"atom": "O273", "which": "5.2 Å from the defect's centre", "place": "3.1 Å into the amorphous HfO₂ from interface 2", "bonds_angstrom": {"Hf283": 2.096, "Hf274": 2.134, "Hf208": 2.304, "Hf239": 2.504}, "iao_charge": -0.81, "O 1s shift, eV": {"HSE06": -1.66, "r²SCAN": -1.7, "PBEsol": -1.6}, "parts_of_PBEsol's_shift_eV": {"initial_state": -0.19, "final_state": -1.41}, "change_eV": {"HSE06": 0.06, "r²SCAN": 0.08, "PBEsol": 0.06}, "parts_of_PBEsol's_change_eV": {"initial_state": 0.06, "final_state": 0.0}, "size_check_eV": 0.0}, {"atom": "O125", "which": "2.8 Å from the defect's centre", "place": "2.9 Å into the amorphous HfO₂ from interface 2", "bonds_angstrom": {"Hf174": 1.99, "Hf182": 2.129, "Hf208": 2.186}, "bond_angles_degrees": [102, 110, 134], "iao_charge": -0.77, "O 1s shift, eV": {"HSE06": -1.47, "r²SCAN": -1.51, "PBEsol": -1.41}, "parts_of_PBEsol's_shift_eV": {"initial_state": -0.1, "final_state": -1.31}, "change_eV": {"HSE06": -0.05, "r²SCAN": -0.04, "PBEsol": -0.01}, "parts_of_PBEsol's_change_eV": {"initial_state": 0.05, "final_state": -0.06}, "size_check_eV": -0.01}, {"atom": "O261", "which": "2.2 Å from the defect's centre", "place": "4.5 Å into the amorphous HfO₂ from interface 3", "bonds_angstrom": {"Hf123": 2.045, "Hf287": 2.152, "Hf268": 2.16}, "bond_angles_degrees": [89, 111, 159], "iao_charge": -0.77, "O 1s shift, eV": {"HSE06": -1.89, "r²SCAN": -1.93, "PBEsol": -1.81}, "parts_of_PBEsol's_shift_eV": {"initial_state": -0.32, "final_state": -1.49}, "change_eV": {"HSE06": -0.07, "r²SCAN": -0.08, "PBEsol": -0.09}, "parts_of_PBEsol's_change_eV": {"initial_state": 0.0, "final_state": -0.09}, "size_check_eV": -0.01}], "near_atoms_angstrom": {"Hf174": [-1.57, 0.87, 0.13], "Hf268": [1.79, 0.54, 0.26], "O261": [1.33, -1.37, 1.15], "Hf123": [-0.3, -2.23, 0.26], "O193": [-1.85, -0.88, 1.02], "O197": [1.97, 0.76, -1.78], "O244": [1.23, 2.51, 0.45], "O125": [-2.28, 0.36, -1.66], "O265": [0.15, -2.37, -1.71], "O172": [-1.45, 2.24, 1.64], "O281": [2.05, 0.65, 2.36], "O263": [-2.07, 2.8, -1.01], "O212": [3.6, -0.62, 0.3], "O284": [2.86, -1.98, -1.86], "O218": [1.29, -3.73, 0.22], "Hf122": [0.2, 3.52, 1.82], "O195": [-0.21, 3.1, -2.51], "O273": [-4.82, 1.43, -1.44]}, "PBEsol's initial-state changes of the near atoms' lines, with no hole, eV": {"Hf174 4f": -0.43, "Hf268 4f": -0.21, "O261 1s": 0.0, "Hf123 4f": -0.37, "O193 1s": 0.23, "O197 1s": 0.0, "O244 1s": -0.05, "O125 1s": 0.05, "O265 1s": 0.1, "O172 1s": 0.07, "O281 1s": -0.15, "O263 1s": -0.01, "O212 1s": -0.19, "O284 1s": -0.01, "O218 1s": 0.19, "Hf122 4f": -0.03, "O195 1s": -0.01}}], "agreement_of_the_functionals_on_the_changes": {"margin": 0.1, "all methods": {"on_each_atom's_sign": {"agree": 5, "disagree": 0, "too_close_to_tell": 3}, "on_each_pair's_order": {"agree": 26, "disagree": 0, "too_close_to_tell": 2}}, "r²SCAN against HSE06": {"on_each_atom's_sign": {"agree": 5, "disagree": 0, "too_close_to_tell": 3}, "on_each_pair's_order": {"agree": 27, "disagree": 0, "too_close_to_tell": 1}, "mean_difference": -0.00625, "mean_absolute_difference_as_percent_of_the_mean_size": 8.4, "mean_absolute_difference_in_changes_between_atoms_as_percent_of_their_mean_size": 8.1}, "PBEsol against HSE06": {"on_each_atom's_sign": {"agree": 5, "disagree": 0, "too_close_to_tell": 3}, "on_each_pair's_order": {"agree": 26, "disagree": 0, "too_close_to_tell": 2}, "mean_difference": 0.0075, "mean_absolute_difference_as_percent_of_the_mean_size": 19.2, "mean_absolute_difference_in_changes_between_atoms_as_percent_of_their_mean_size": 19.8}}, "median minutes for one hole on 32 CPUs, with each functional starting from the last one's orbitals": {"PBEsol": 3.6, "r²SCAN": 8.4, "HSE06": 116.1}, "run_times": ["single points of the ground state in VASP, in PBEsol, then r²SCAN, then HSE06, 3 runs (288 to 289 atoms): 4,796 to 6,706 s each on 32 vCPUs (AMD EPYC).", "single points with a core hole in VASP, in PBEsol, then r²SCAN, then HSE06, 18 runs (288 to 289 atoms): 4,033 to 15,198 s each on 32 vCPUs (AMD EPYC, Intel Xeon).", "single points with a core hole and no empty bands in VASP, from PBEsol's ground state, in PBEsol, then r²SCAN, then HSE06, 9 runs (288 to 289 atoms): 17,193 to 25,979 s each on 32 vCPUs (AMD EPYC, Intel Xeon).", "single points with a core hole and no empty bands in VASP, from PBEsol's ground state, in PBEsol, 2 runs (289 atoms): 445 to 463 s each on 32 vCPUs (AMD EPYC).", "single points with a core hole and no empty bands in VASP, from PBEsol's ground state, in PBEsol, then r²SCAN, 7 runs (288 to 289 atoms): 479 to 1,286 s each on 32 vCPUs (AMD EPYC, Intel Xeon).", "single points with a core hole in VASP, in PBEsol, then r²SCAN (288 atoms): 8,458 s on 32 vCPUs (AMD EPYC)."]}